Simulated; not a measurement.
{"material": "amorphous Si₀.₈Tm₀.₂O₁.₉ on In₂AsP", "family": "amorphous insulators on silicon, germanium and other cubic channels", "design": {"channel": "In2AsP", "host": "Si", "guest": "Tm", "share": 0.2, "nitrogen": 0}, "what": "one periodic stack of amorphous Si₀.₈Tm₀.₂O₁.₉ and In₂AsP(001), with two interfaces", "formula": "In48Tm12As20O126P20Si48", "method": "A stack is periodic, with two abrupt interfaces on In₂AsP(001), and has no native oxide, interlayer, hydrogen or fixed charge. Both of the channel's faces end in In. The insulator has just enough extra anions to take the electrons of the faces' cut bonds. The channel is an unstrained, ordered cell of eight atoms, and not a random alloy. The insulator was melted and quenched between the faces by the learned potential PET-MAD, with every mass set to 25 u, under restraints that keep the channel whole, its back bonds free of anions, the anions apart and the film unpolarised. Then r²SCAN relaxed it for up to about eight steps at one k-point, with the channel's inner planes held, and lined up the two sides by the potentials at their atoms. The insulator's edges are medians over 6 cells of the glass alone, which PET-MAD quenched and r²SCAN relaxed. They are from PBE0 with 1/ε∞ of exact exchange, in one snapshot of PET-MAD's zero-point and 300 K vibrations. The channel's edges are HSE06's at r²SCAN's lattice, with the valence edge raised as spin–orbit coupling raises r²SCAN's. The code is our DFT code, but for the channel's lattice and spin–orbit shift and the glass's ε∞, which are VASP's.", "check_against_measurements": {"summary": "This method failed its check, against internal photoemission from one group on 12 channels and photoemission from seven groups on silicon. Between channels, a change in the insulator's conduction edge over the channel's valence edge was 0.68 eV off (root mean square), where 0.5 was allowed and predicting no change gives 0.70. A change of insulator was 0.69 eV off for electrons, against 0.64, and 0.87 for holes, against 0.92. Without silica, both were about twice as far off as predicting no change. Against internal photoemission, the conduction edges of insulators other than silica lay 0.5 eV too low on silicon, on average, and 0.5 eV too high on germanium. Barriers for holes were 0.7 eV too high on average, and Al₂O₃'s and HfO₂'s on silicon 0.9 to 2.3 eV too high. Nine of the alloy channels weren't compared, SiGe among them. The channel's gap, which the barrier for electrons subtracts, is unchecked, as are the density, the permittivity and the bonds.", "properties": {}}, "known_limit": "Where our DFT code holds a lanthanide's 4f shell in the core, it uses pslibrary's PAW files with an added f projector. That projector was set by agreement with VASP, so a repeat in VASP isn't wholly independent.", "caveats": ["The potential feels no long-range field, and it sets where the ions near the interface end up, and so the interface's dipole. Melting eight pairs again in r²SCAN moved their mean barriers by up to 0.7 eV, and the standard errors leave that out.", "A stack has a gap if r²SCAN gives it over 0.3 eV at its one k-point. The others are averaged in, and the mean is unsound if they are the majority.", "The learned potential treated Tm as Lu. DFT has Tm with its 4f shell in the core, so the edges leave out any 4f levels.", "By our own rule, a cell is partly crystallised if its cations' strongest Bragg peak is over half a perfect crystal's. Glassy ones have 0.15 to 0.4 of it, and some lie between.", "The hybrid's gaps of these glasses can miss those of real films by about 2 eV either way. Silica's is 9.9 eV against a measured 8.9 (Afanas'ev and Stesmans, 2000)."], "this_stack": {"electron_barrier_ev": 4.005, "hole_barrier_ev": 3.658, "r2scan_gap_at_one_k_point_ev": 0.814}, "mean_of_all_stacks": {"electron_barrier_ev": 4.36, "hole_barrier_ev": 3.303, "percent_with_a_gap": 100.0}, "partly_crystallised": false, "strongest_bragg_peak_of_the_cations": 0.149, "mean_atom_of_the_channel_faces": {"bonds_to_insulator_anions": 2.625, "bonds_to_insulator_cations": 0.125, "bonds_along_the_face": 0.0, "share_with_under_four_bonds": 0.0}, "largest_force_left_ev_angstrom": 0.312, "quench_ps": 13.8, "structure_from_learned_potential": {"lattice_angstrom": [[12.012, 0.0, 0.0], [0.0, 12.012, 0.0], [0.0, 0.0, 35.212]], "sites_fractional": [["In", 0.973, 0.0039, 0.4174], ["In", 0.2088, 0.2312, 0.4307], ["In", 0.9868, 0.4782, 0.4101], ["In", 0.3073, 0.8693, 0.4305], ["In", 0.5369, 0.0073, 0.4381], ["In", 0.7442, 0.2878, 0.4242], ["In", 0.4434, 0.4693, 0.4265], ["In", 0.7483, 0.7795, 0.4154], ["P", 0.1271, 0.3618, 0.3766], ["As", 0.3771, 0.1258, 0.3918], ["P", 0.121, 0.8791, 0.3848], ["As", 0.355, 0.6384, 0.3903], ["P", 0.6046, 0.3827, 0.3826], ["As", 0.8512, 0.1397, 0.3795], ["P", 0.6121, 0.8914, 0.3781], ["As", 0.8668, 0.6315, 0.3788], ["In", 0.9975, 0.2426, 0.3384], ["In", 0.2462, 0.0031, 0.3432], ["In", 0.0116, 0.7534, 0.3407], ["In", 0.2498, 0.505, 0.3419], ["In", 0.4982, 0.2415, 0.3422], ["In", 0.743, 0.0016, 0.338], ["In", 0.4951, 0.7407, 0.3429], ["In", 0.7371, 0.4959, 0.3401], ["P", 0.125, 0.125, 0.2985], ["As", 0.375, 0.375, 0.2985], ["P", 0.125, 0.625, 0.2985], ["As", 0.375, 0.875, 0.2985], ["P", 0.625, 0.125, 0.2985], ["As", 0.875, 0.375, 0.2985], ["P", 0.625, 0.625, 0.2985], ["As", 0.875, 0.875, 0.2985], ["In", 0.004, 0.0, 0.2558], ["In", 0.246, 0.25, 0.2558], ["In", 0.004, 0.5, 0.2558], ["In", 0.246, 0.75, 0.2558], ["In", 0.504, 0.0, 0.2558], ["In", 0.746, 0.25, 0.2558], ["In", 0.504, 0.5, 0.2558], ["In", 0.746, 0.75, 0.2558], ["P", 0.125, 0.375, 0.2132], ["As", 0.375, 0.125, 0.2132], ["P", 0.125, 0.875, 0.2132], ["As", 0.375, 0.625, 0.2132], ["P", 0.625, 0.375, 0.2132], ["As", 0.875, 0.125, 0.2132], ["P", 0.625, 0.875, 0.2132], ["As", 0.875, 0.625, 0.2132], ["In", 0.004, 0.25, 0.1706], ["In", 0.246, 0.0, 0.1706], ["In", 0.004, 0.75, 0.1706], ["In", 0.246, 0.5, 0.1706], ["In", 0.504, 0.25, 0.1706], ["In", 0.746, 0.0, 0.1706], ["In", 0.504, 0.75, 0.1706], ["In", 0.746, 0.5, 0.1706], ["P", 0.125, 0.125, 0.1279], ["As", 0.375, 0.375, 0.1279], ["P", 0.125, 0.625, 0.1279], ["As", 0.375, 0.875, 0.1279], ["P", 0.625, 0.125, 0.1279], ["As", 0.875, 0.375, 0.1279], ["P", 0.625, 0.625, 0.1279], ["As", 0.875, 0.875, 0.1279], ["In", 0.0164, 0.9903, 0.0848], ["In", 0.2434, 0.2526, 0.0845], ["In", 0.0116, 0.4946, 0.0835], ["In", 0.2495, 0.7473, 0.0839], ["In", 0.4992, 0.0042, 0.0858], ["In", 0.7563, 0.2398, 0.0854], ["In", 0.5115, 0.4935, 0.0849], ["In", 0.7514, 0.7462, 0.0853], ["P", 0.1155, 0.3587, 0.0395], ["As", 0.3838, 0.138, 0.0393], ["P", 0.1285, 0.8667, 0.0399], ["As", 0.3812, 0.6161, 0.0436], ["P", 0.6359, 0.3631, 0.0432], ["As", 0.891, 0.1193, 0.0414], ["P", 0.6183, 0.8697, 0.0481], ["As", 0.8984, 0.6368, 0.0393], ["In", 0.9796, 0.2353, 0.9833], ["In", 0.2336, 0.0206, 0.0034], ["In", 0.0289, 0.7231, 0.9826], ["In", 0.2546, 0.4806, 0.0023], ["In", 0.5087, 0.2651, 0.9918], ["In", 0.7607, 0.9747, 0.0095], ["In", 0.5156, 0.7442, 0.0008], ["In", 0.7675, 0.4921, 0.0087], ["O", 0.9853, 0.596, 0.9329], ["Tm", 0.5152, 0.2107, 0.8949], ["Si", 0.823, 0.8531, 0.7572], ["O", 0.8015, 0.079, 0.5331], ["O", 0.3268, 0.0583, 0.7565], ["O", 0.5168, 0.6232, 0.6821], ["O", 0.814, 0.6953, 0.5775], ["Si", 0.5545, 0.4517, 0.4992], ["O", 0.1595, 0.1309, 0.6216], ["Si", 0.1888, 0.5824, 0.5423], ["Tm", 0.2494, 0.8636, 0.547], ["O", 0.6332, 0.6212, 0.9839], ["O", 0.9586, 0.0807, 0.591], ["O", 0.2265, 0.2506, 0.8974], ["O", 0.1255, 0.6738, 0.7434], ["Si", 0.2849, 0.6816, 0.9455], ["Tm", 0.3632, 0.0288, 0.8126], ["Tm", 0.5607, 0.577, 0.6249], ["O", 0.0867, 0.3334, 0.4715], ["O", 0.9692, 0.1761, 0.8599], ["O", 0.2729, 0.9565, 0.4965], ["O", 0.9092, 0.0749, 0.4697], ["O", 0.1419, 0.005, 0.5579], ["O", 0.7486, 0.8237, 0.7206], ["O", 0.7933, 0.8408, 0.9742], ["O", 0.2984, 0.664, 0.5444], ["O", 0.4694, 0.19, 0.7204], ["O", 0.0327, 0.8951, 0.4941], ["Si", 0.983, 0.5611, 0.6677], ["O", 0.634, 0.3239, 0.7375], ["O", 0.092, 0.918, 0.6222], ["O", 0.2764, 0.1481, 0.6873], ["Si", 0.2495, 0.6342, 0.759], ["Tm", 0.6612, 0.3445, 0.5742], ["O", 0.6439, 0.8345, 0.5684], ["Si", 0.0084, 0.6039, 0.495], ["O", 0.3071, 0.2946, 0.6301], ["Si", 0.4348, 0.6351, 0.5415], ["Si", 0.8971, 0.2687, 0.7865], ["O", 0.5473, 0.2379, 0.5475], ["O", 0.94, 0.4585, 0.6927], ["O", 0.3564, 0.5715, 0.9345], ["O", 0.2501, 0.5118, 0.7797], ["O", 0.0417, 0.9921, 0.8226], ["Tm", 0.4253, 0.8999, 0.9226], ["O", 0.0026, 0.5573, 0.8351], ["O", 0.6318, 0.4372, 0.7974], ["Tm", 0.2909, 0.7485, 0.845], ["O", 0.5638, 0.0251, 0.5622], ["Tm", 0.084, 0.6295, 0.8801], ["O", 0.4043, 0.3774, 0.908], ["O", 0.3803, 0.1773, 0.8507], ["Si", 0.1921, 0.5829, 0.6242], ["O", 0.9148, 0.5697, 0.6281], ["O", 0.0949, 0.7865, 0.8517], ["Si", 0.7058, 0.6654, 0.8024], ["O", 0.796, 0.1902, 0.7995], ["O", 0.7426, 0.9466, 0.9127], ["Tm", 0.9144, 0.3411, 0.4983], ["Si", 0.0458, 0.1277, 0.8269], ["Si", 0.2774, 0.1661, 0.6417], ["O", 0.623, 0.111, 0.7657], ["O", 0.2588, 0.9631, 0.9452], ["O", 0.5026, 0.3661, 0.4687], ["O", 0.2485, 0.9265, 0.842], ["O", 0.7167, 0.6607, 0.6452], ["O", 0.4991, 0.4099, 0.6163], ["O", 0.7002, 0.1426, 0.897], ["Si", 0.539, 0.8154, 0.8416], ["O", 0.6162, 0.7741, 0.4527], ["O", 0.0552, 0.8566, 0.9487], ["O", 0.2301, 0.7273, 0.907], ["O", 0.8018, 0.9807, 0.7721], ["O", 0.9295, 0.4094, 0.9758], ["O", 0.5116, 0.9095, 0.6256], ["O", 0.6873, 0.0387, 0.4636], ["O", 0.9323, 0.6985, 0.4768], ["O", 0.4902, 0.2729, 0.7904], ["O", 0.1883, 0.6371, 0.975], ["Si", 0.868, 0.4458, 0.7311], ["O", 0.2481, 0.1697, 0.4865], ["O", 0.426, 0.4582, 0.8251], ["Si", 0.172, 0.8384, 0.6483], ["O", 0.2428, 0.5702, 0.8515], ["O", 0.1419, 0.5488, 0.5828], ["O", 0.6849, 0.6797, 0.5178], ["O", 0.11, 0.0905, 0.4376], ["O", 0.5796, 0.5596, 0.4683], ["O", 0.5279, 0.0259, 0.8925], ["O", 0.0094, 0.1952, 0.788], ["Si", 0.4948, 0.1209, 0.5414], ["Si", 0.2904, 0.4756, 0.8226], ["O", 0.7868, 0.7701, 0.7916], ["Tm", 0.6845, 0.6752, 0.7049], ["O", 0.8156, 0.2612, 0.573], ["O", 0.2728, 0.4114, 0.4453], ["O", 0.4436, 0.7869, 0.8746], ["O", 0.2114, 0.4763, 0.5156], ["O", 0.7682, 0.2347, 0.4801], ["Si", 0.8872, 0.1549, 0.5598], ["Si", 0.3788, 0.4064, 0.6377], ["O", 0.4534, 0.4286, 0.978], ["O", 0.394, 0.4351, 0.6821], ["O", 0.2967, 0.8871, 0.645], ["O", 0.8797, 0.3178, 0.7442], ["Si", 0.5317, 0.3729, 0.8197], ["O", 0.9485, 0.5039, 0.5154], ["O", 0.6874, 0.0494, 0.8357], ["O", 0.6649, 0.4214, 0.5215], ["Tm", 0.8384, 0.269, 0.8767], ["O", 0.4662, 0.0807, 0.4923], ["O", 0.4709, 0.714, 0.5054], ["O", 0.3751, 0.7695, 0.9628], ["Si", 0.6322, 0.4593, 0.7519], ["O", 0.8466, 0.2142, 0.941], ["O", 0.6769, 0.0877, 0.9753], ["Si", 0.1205, 0.969, 0.9379], ["O", 0.7851, 0.5771, 0.8247], ["O", 0.7758, 0.5185, 0.9454], ["O", 0.2995, 0.7248, 0.7867], ["O", 0.3594, 0.1078, 0.5479], ["O", 0.3746, 0.0822, 0.6259], ["Si", 0.7854, 0.0996, 0.4872], ["O", 0.9093, 0.5231, 0.766], ["O", 0.7081, 0.7143, 0.9189], ["Si", 0.5311, 0.9035, 0.5794], ["Si", 0.0865, 0.0374, 0.5989], ["Si", 0.5564, 0.2253, 0.7535], ["O", 0.1024, 0.6671, 0.5214], ["O", 0.4117, 0.8704, 0.5613], ["O", 0.5682, 0.5327, 0.919], ["Si", 0.668, 0.6019, 0.94], ["Si", 0.9098, 0.4819, 0.9369], ["O", 0.2284, 0.3662, 0.9591], ["O", 0.9646, 0.675, 0.6917], ["O", 0.5916, 0.7012, 0.8234], ["Si", 0.0415, 0.7533, 0.7202], ["O", 0.4577, 0.5078, 0.5272], ["Si", 0.899, 0.5117, 0.813], ["O", 0.4733, 0.8948, 0.8124], ["O", 0.3919, 0.2019, 0.9457], ["O", 0.1189, 0.8253, 0.6899], ["Si", 0.4306, 0.5437, 0.7071], ["Si", 0.7173, 0.1727, 0.9436], ["O", 0.1877, 0.7193, 0.625], ["Si", 0.7945, 0.6067, 0.612], ["Si", 0.7076, 0.8401, 0.939], ["Si", 0.7259, 0.0749, 0.7932], ["O", 0.9114, 0.4122, 0.8985], ["O", 0.8733, 0.391, 0.4405], ["O", 0.0881, 0.547, 0.4592], ["O", 0.9831, 0.1993, 0.5297], ["O", 0.7405, 0.4844, 0.7189], ["O", 0.5892, 0.321, 0.8566], ["O", 0.713, 0.5053, 0.5987], ["O", 0.8692, 0.8711, 0.4439], ["O", 0.429, 0.9927, 0.6919], ["O", 0.6213, 0.2714, 0.9449], ["Si", 0.4068, 0.9662, 0.648], ["O", 0.0925, 0.0798, 0.9656], ["O", 0.8264, 0.8407, 0.5205], ["Si", 0.3724, 0.0962, 0.7166], ["O", 0.5058, 0.4945, 0.7401], ["O", 0.3235, 0.6149, 0.7197], ["O", 0.6427, 0.8703, 0.862], ["O", 0.1803, 0.1487, 0.831], ["Si", 0.4527, 0.479, 0.9355], ["O", 0.4922, 0.66, 0.5807], ["O", 0.313, 0.5224, 0.6234], ["Si", 0.9177, 0.833, 0.4861], ["Si", 0.6604, 0.9988, 0.8789], ["Si", 0.7426, 0.767, 0.5472], ["Tm", 0.0767, 0.0703, 0.4983], ["Si", 0.3057, 0.2984, 0.9311], ["Si", 0.5905, 0.687, 0.4854], ["Si", 0.3298, 0.0792, 0.5037], ["Si", 0.1152, 0.9197, 0.8531], ["O", 0.8858, 0.3718, 0.8179], ["O", 0.0986, 0.9859, 0.8929], ["O", 0.6651, 0.612, 0.7617], ["O", 0.5756, 0.8534, 0.9524], ["O", 0.9558, 0.8292, 0.7446], ["O", 0.112, 0.5371, 0.657], ["Si", 0.1709, 0.4377, 0.4737], ["O", 0.2395, 0.3534, 0.8313], ["Si", 0.2591, 0.2372, 0.8531]]}, "structure_after_r2scan": {"lattice_angstrom": [[12.012, 0.0, 0.0], [0.0, 12.012, 0.0], [0.0, 0.0, 35.212]], "sites_fractional": [["In", 0.9738, 0.0052, 0.4207], ["In", 0.2235, 0.2303, 0.4276], ["In", 0.9903, 0.461, 0.4176], ["In", 0.2443, 0.9431, 0.4317], ["In", 0.5828, 0.9649, 0.4476], ["In", 0.7457, 0.2858, 0.4302], ["In", 0.4544, 0.4627, 0.427], ["In", 0.7716, 0.7776, 0.4199], ["P", 0.1301, 0.3616, 0.3776], ["As", 0.3747, 0.1, 0.3927], ["P", 0.1106, 0.8786, 0.3806], ["As", 0.3598, 0.6354, 0.3939], ["P", 0.6086, 0.3714, 0.384], ["As", 0.8553, 0.1432, 0.3833], ["P", 0.6271, 0.8844, 0.3815], ["As", 0.871, 0.6162, 0.3847], ["In", 0.9993, 0.2441, 0.3389], ["In", 0.2448, 0.0012, 0.3397], ["In", 0.9989, 0.7383, 0.3403], ["In", 0.2538, 0.5088, 0.3432], ["In", 0.4991, 0.2386, 0.3415], ["In", 0.7478, 0.0069, 0.3393], ["In", 0.4942, 0.737, 0.3446], ["In", 0.7363, 0.4945, 0.3407], ["P", 0.125, 0.125, 0.2985], ["As", 0.375, 0.375, 0.2985], ["P", 0.125, 0.625, 0.2985], ["As", 0.375, 0.875, 0.2985], ["P", 0.625, 0.125, 0.2985], ["As", 0.875, 0.375, 0.2985], ["P", 0.625, 0.625, 0.2985], ["As", 0.875, 0.875, 0.2985], ["In", 0.004, 0.0, 0.2558], ["In", 0.246, 0.25, 0.2558], ["In", 0.004, 0.5, 0.2558], ["In", 0.246, 0.75, 0.2558], ["In", 0.504, 0.0, 0.2558], ["In", 0.746, 0.25, 0.2558], ["In", 0.504, 0.5, 0.2558], ["In", 0.746, 0.75, 0.2558], ["P", 0.125, 0.375, 0.2132], ["As", 0.375, 0.125, 0.2132], ["P", 0.125, 0.875, 0.2132], ["As", 0.375, 0.625, 0.2132], ["P", 0.625, 0.375, 0.2132], ["As", 0.875, 0.125, 0.2132], ["P", 0.625, 0.875, 0.2132], ["As", 0.875, 0.625, 0.2132], ["In", 0.004, 0.25, 0.1706], ["In", 0.246, 0.0, 0.1706], ["In", 0.004, 0.75, 0.1706], ["In", 0.246, 0.5, 0.1706], ["In", 0.504, 0.25, 0.1706], ["In", 0.746, 0.0, 0.1706], ["In", 0.504, 0.75, 0.1706], ["In", 0.746, 0.5, 0.1706], ["P", 0.125, 0.125, 0.1279], ["As", 0.375, 0.375, 0.1279], ["P", 0.125, 0.625, 0.1279], ["As", 0.375, 0.875, 0.1279], ["P", 0.625, 0.125, 0.1279], ["As", 0.875, 0.375, 0.1279], ["P", 0.625, 0.625, 0.1279], ["As", 0.875, 0.875, 0.1279], ["In", 0.0165, 0.9898, 0.0848], ["In", 0.2436, 0.2517, 0.0841], ["In", 0.0116, 0.4943, 0.0833], ["In", 0.2519, 0.7444, 0.0842], ["In", 0.4987, 0.005, 0.086], ["In", 0.7582, 0.2375, 0.0851], ["In", 0.5132, 0.4918, 0.0848], ["In", 0.7526, 0.7446, 0.0853], ["P", 0.1151, 0.358, 0.0397], ["As", 0.3838, 0.1356, 0.0393], ["P", 0.128, 0.8621, 0.041], ["As", 0.3839, 0.615, 0.0439], ["P", 0.6382, 0.3617, 0.0434], ["As", 0.8926, 0.118, 0.0415], ["P", 0.6188, 0.8695, 0.0495], ["As", 0.8997, 0.6376, 0.0397], ["In", 0.9837, 0.2349, 0.9839], ["In", 0.2327, 0.0161, 0.0051], ["In", 0.031, 0.7199, 0.983], ["In", 0.2585, 0.4785, 0.0032], ["In", 0.5128, 0.2614, 0.9927], ["In", 0.76, 0.9739, 0.0104], ["In", 0.519, 0.7441, 0.002], ["In", 0.771, 0.4908, 0.0094], ["O", 0.9921, 0.5934, 0.9335], ["Tm", 0.5202, 0.2113, 0.8956], ["Si", 0.8387, 0.8567, 0.7617], ["O", 0.8235, 0.0772, 0.5407], ["O", 0.3567, 0.0469, 0.7586], ["O", 0.5337, 0.6398, 0.6889], ["O", 0.8262, 0.7012, 0.583], ["Si", 0.592, 0.4534, 0.4985], ["O", 0.1774, 0.1302, 0.6249], ["Si", 0.214, 0.559, 0.5452], ["Tm", 0.2382, 0.8663, 0.5418], ["O", 0.6365, 0.6204, 0.9854], ["O", 0.9788, 0.0912, 0.5956], ["O", 0.2299, 0.2477, 0.8987], ["O", 0.1323, 0.6702, 0.7418], ["Si", 0.2897, 0.6827, 0.9476], ["Tm", 0.3829, 0.0269, 0.816], ["Tm", 0.5707, 0.5704, 0.6324], ["O", 0.1048, 0.3091, 0.4717], ["O", 0.978, 0.1742, 0.8607], ["O", 0.2988, 0.9517, 0.492], ["O", 0.9314, 0.0722, 0.4766], ["O", 0.1587, 0.0243, 0.5565], ["O", 0.7602, 0.8356, 0.7257], ["O", 0.7913, 0.8395, 0.9752], ["O", 0.329, 0.6265, 0.5487], ["O", 0.4839, 0.1882, 0.7208], ["O", 0.0681, 0.8911, 0.5015], ["Si", 0.9906, 0.5575, 0.6699], ["O", 0.6409, 0.3306, 0.7374], ["O", 0.1185, 0.9156, 0.6173], ["O", 0.2931, 0.1324, 0.6905], ["Si", 0.2547, 0.6293, 0.758], ["Tm", 0.6592, 0.3491, 0.5763], ["O", 0.6502, 0.8282, 0.5663], ["Si", 0.0348, 0.5955, 0.4993], ["O", 0.326, 0.2893, 0.6384], ["Si", 0.4644, 0.6207, 0.5467], ["Si", 0.9057, 0.2677, 0.7885], ["O", 0.5696, 0.2283, 0.5466], ["O", 0.9533, 0.4524, 0.6951], ["O", 0.3633, 0.573, 0.9383], ["O", 0.2554, 0.5088, 0.78], ["O", 0.0527, 0.9908, 0.8233], ["Tm", 0.422, 0.8965, 0.9229], ["O", 0.0201, 0.5529, 0.8356], ["O", 0.6461, 0.4353, 0.7991], ["Tm", 0.3079, 0.7531, 0.8429], ["O", 0.5705, 0.0149, 0.5644], ["Tm", 0.099, 0.6305, 0.8804], ["O", 0.4058, 0.3768, 0.9102], ["O", 0.3868, 0.1819, 0.8524], ["Si", 0.2033, 0.5778, 0.6263], ["O", 0.9228, 0.5633, 0.6304], ["O", 0.1116, 0.7871, 0.8517], ["Si", 0.7233, 0.6635, 0.8054], ["O", 0.8058, 0.1919, 0.8053], ["O", 0.7401, 0.9469, 0.9137], ["Tm", 0.8794, 0.357, 0.5113], ["Si", 0.0542, 0.1265, 0.8273], ["Si", 0.2956, 0.1582, 0.6453], ["O", 0.6446, 0.1151, 0.7636], ["O", 0.258, 0.9618, 0.9472], ["O", 0.5329, 0.3691, 0.4698], ["O", 0.2621, 0.932, 0.8468], ["O", 0.7286, 0.6567, 0.6492], ["O", 0.5101, 0.4021, 0.6141], ["O", 0.7004, 0.1395, 0.8984], ["Si", 0.5492, 0.8026, 0.8452], ["O", 0.6334, 0.7857, 0.4598], ["O", 0.0547, 0.8576, 0.951], ["O", 0.2409, 0.7297, 0.9084], ["O", 0.8192, 0.9823, 0.7793], ["O", 0.9307, 0.4102, 0.9769], ["O", 0.5164, 0.8938, 0.6247], ["O", 0.7179, 0.0064, 0.4772], ["O", 0.9663, 0.6969, 0.4821], ["O", 0.5076, 0.2665, 0.7918], ["O", 0.1918, 0.6369, 0.9764], ["Si", 0.8772, 0.4437, 0.7325], ["O", 0.2735, 0.1649, 0.4837], ["O", 0.4352, 0.4534, 0.8247], ["Si", 0.1845, 0.8339, 0.6479], ["O", 0.2594, 0.574, 0.8515], ["O", 0.1572, 0.5358, 0.5855], ["O", 0.7165, 0.6775, 0.5194], ["O", 0.128, 0.0739, 0.4402], ["O", 0.6128, 0.5636, 0.4701], ["O", 0.5262, 0.0227, 0.8917], ["O", 0.0167, 0.1927, 0.7884], ["Si", 0.5149, 0.1121, 0.5407], ["Si", 0.3001, 0.4758, 0.8227], ["O", 0.8025, 0.7703, 0.7955], ["Tm", 0.703, 0.685, 0.7085], ["O", 0.821, 0.2675, 0.5767], ["O", 0.2909, 0.3974, 0.4484], ["O", 0.459, 0.7738, 0.8794], ["O", 0.2245, 0.4492, 0.5194], ["O", 0.7717, 0.2185, 0.4845], ["Si", 0.9013, 0.1634, 0.5652], ["Si", 0.3968, 0.4025, 0.6394], ["O", 0.455, 0.4254, 0.9803], ["O", 0.4425, 0.4462, 0.6804], ["O", 0.3079, 0.8828, 0.6528], ["O", 0.8807, 0.3157, 0.7466], ["Si", 0.5436, 0.371, 0.8204], ["O", 0.9684, 0.5049, 0.5222], ["O", 0.6756, 0.057, 0.8355], ["O", 0.704, 0.414, 0.5204], ["Tm", 0.8425, 0.2659, 0.8763], ["O", 0.4931, 0.0687, 0.4917], ["O", 0.4974, 0.7032, 0.5115], ["O", 0.3751, 0.7727, 0.9666], ["Si", 0.6435, 0.464, 0.7538], ["O", 0.8501, 0.2111, 0.9419], ["O", 0.6783, 0.0917, 0.9776], ["Si", 0.1207, 0.9685, 0.9392], ["O", 0.8025, 0.5747, 0.8275], ["O", 0.7809, 0.522, 0.9463], ["O", 0.3045, 0.7213, 0.785], ["O", 0.3785, 0.106, 0.545], ["O", 0.3895, 0.0743, 0.6276], ["Si", 0.8071, 0.0902, 0.4945], ["O", 0.9216, 0.5202, 0.7673], ["O", 0.7054, 0.7149, 0.9198], ["Si", 0.5316, 0.8905, 0.5781], ["Si", 0.1065, 0.0434, 0.5991], ["Si", 0.571, 0.2266, 0.7532], ["O", 0.1376, 0.6537, 0.5238], ["O", 0.4081, 0.8634, 0.5606], ["O", 0.5719, 0.5275, 0.9214], ["Si", 0.67, 0.6012, 0.9411], ["Si", 0.9133, 0.4816, 0.9373], ["O", 0.2321, 0.359, 0.9615], ["O", 0.9627, 0.6694, 0.6947], ["O", 0.6094, 0.6915, 0.8281], ["Si", 0.0464, 0.7512, 0.72], ["O", 0.5095, 0.497, 0.5333], ["Si", 0.9147, 0.5094, 0.8141], ["O", 0.4666, 0.8696, 0.8168], ["O", 0.397, 0.1989, 0.9467], ["O", 0.1156, 0.8216, 0.687], ["Si", 0.4491, 0.5523, 0.7101], ["Si", 0.7206, 0.1728, 0.9447], ["O", 0.2039, 0.7141, 0.6257], ["Si", 0.8038, 0.6063, 0.6148], ["Si", 0.7059, 0.8403, 0.9398], ["Si", 0.7355, 0.0781, 0.7953], ["O", 0.9133, 0.409, 0.8996], ["O", 0.8687, 0.3933, 0.4509], ["O", 0.1032, 0.5271, 0.464], ["O", 0.9881, 0.2189, 0.5346], ["O", 0.7517, 0.4875, 0.7207], ["O", 0.5976, 0.3232, 0.8585], ["O", 0.7213, 0.506, 0.6013], ["O", 0.8968, 0.8662, 0.4501], ["O", 0.4569, 0.9872, 0.6923], ["O", 0.6262, 0.2725, 0.946], ["Si", 0.421, 0.9571, 0.6494], ["O", 0.0923, 0.0781, 0.9678], ["O", 0.8578, 0.8389, 0.5265], ["Si", 0.3955, 0.086, 0.7177], ["O", 0.5147, 0.5019, 0.7453], ["O", 0.3298, 0.6056, 0.7192], ["O", 0.6509, 0.873, 0.8602], ["O", 0.188, 0.1494, 0.8319], ["Si", 0.4556, 0.4767, 0.9378], ["O", 0.512, 0.6553, 0.5868], ["O", 0.323, 0.5147, 0.6285], ["Si", 0.9503, 0.8305, 0.4919], ["Si", 0.6598, 0.9998, 0.8791], ["Si", 0.762, 0.7688, 0.5497], ["Tm", 0.092, 0.1059, 0.5014], ["Si", 0.3092, 0.2942, 0.9324], ["Si", 0.6151, 0.687, 0.4897], ["Si", 0.3556, 0.0755, 0.5007], ["Si", 0.1267, 0.9207, 0.8543], ["O", 0.8998, 0.3709, 0.8197], ["O", 0.1009, 0.9835, 0.8942], ["O", 0.6815, 0.6133, 0.7646], ["O", 0.5746, 0.8558, 0.9539], ["O", 0.9686, 0.8283, 0.7472], ["O", 0.1211, 0.541, 0.66], ["Si", 0.1852, 0.4154, 0.4765], ["O", 0.2448, 0.3572, 0.834], ["Si", 0.2641, 0.2389, 0.8543]]}, "definitions": "The barrier for holes is the channel's valence edge less the insulator's, and that for electrons is the insulator's conduction edge less the channel's. By our own rule, the glass's valence edge passes over one filled level for every 20 anions, which in oxides usually puts it 0.2 to 0.7 eV under the highest, and with nitrogen can put it further. Its conduction edge passes over up to as many empty levels that are spread over fewer than ten atoms.", "run_times": ["r²SCAN and HSE06 on the channel's crystal in our DFT code (8 atoms): 118 s on 16 vCPUs (AMD EPYC).", "melt, quench and vibrations of the glass with PET-MAD, 6 runs (116 atoms): 1,670 to 2,416 s each on 4 vCPUs (AMD EPYC, Intel Xeon).", "r²SCAN relaxation of the glass in our DFT code, 6 runs (116 atoms): 146 to 759 s each on 16 vCPUs (AMD EPYC, Intel Xeon).", "levels of the glass in our DFT code, once with HSE06 and twice with dielectric-dependent PBE0, 6 runs (116 atoms): 254 to 1,258 s each on 16 vCPUs (AMD EPYC, Intel Xeon).", "melt and quench of the insulator on the channel with PET-MAD, 10 runs (274 atoms): 614 to 1,724 s each on 16 vCPUs (AMD EPYC, Intel Xeon).", "r²SCAN relaxation of the stack in our DFT code, 10 runs (274 atoms): 317 to 895 s each on 16 vCPUs (AMD EPYC, Intel Xeon)."]}